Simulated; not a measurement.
{"series": "Monolayers with O as an interstitial", "what_changes": "the host", "about": "These values are gathered from the members' own records, and the series may have further members that aren't given here. A pair of members is compared in the methods that have both. The methods disagree on it if two put it in opposite orders, each by more than any stated margin, and it's otherwise too close to tell if one is within that margin. Signs are counted likewise. A percentage is null where the mean size is within the margin. Agreement between methods doesn't show that they're right.", "quantities": [{"quantity": "the neutral defect's formation energy, with every element from its own phase, in eV", "methods_and_checks": ["Plane-wave DFT, of single defects or pairs in free-standing monolayers, in cells of 72 to 252 sites at Γ, with no spin–orbit coupling. Each charge's lowest shape and spin was searched for, and charged cells are corrected to a lone defect. HSE06, r²SCAN+rVV10 and rev-vdW-DF2 are relaxed on their own lattices. The screened hybrid, whose exact exchange follows the sheet's screening, is a single point on HSE06's structure. X_Y is X on a site of Y, v a vacancy, ad an adatom and i an interstitial. The levels missed their lab check, by about 15% of the gap against 12 that were measured on substrates, and ordered those no better than chance. HSE06's type of doping was right in 24 of 26 cases. No formation energy was checked against a measurement."], "members": [{"member": "O_i in MoS₂", "note": "At the charge 0 the same atoms were 2.0 eV lower as another defect, in HSE06, which isn't counted.", "HSE06": 1.66, "r²SCAN+rVV10": 1.05, "rev-vdW-DF2": 0.94}, {"member": "O_i in WSe₂", "r²SCAN+rVV10": -0.38, "rev-vdW-DF2": -0.49}, {"member": "O_i in MoSe₂", "HSE06": 0.64, "r²SCAN+rVV10": 0.06, "rev-vdW-DF2": -0.07}, {"member": "O_i in MoTe₂", "HSE06": -0.17, "r²SCAN+rVV10": -0.69, "rev-vdW-DF2": -0.84}, {"member": "O_i in InSe", "HSE06": -1.61, "r²SCAN+rVV10": -1.87, "rev-vdW-DF2": -1.73}, {"member": "O_i in HfS₂", "note": "At the charge 0, r²SCAN+rVV10 has another shape or spin than HSE06, and rev-vdW-DF2 starts from that. At the charge 0 the same atoms were 0.7 eV lower as another defect, in HSE06, which isn't counted.", "HSE06": -0.76, "r²SCAN+rVV10": -0.96, "rev-vdW-DF2": -1.09}, {"member": "O_i in ZrS₂", "note": "At the charge 0 the same atoms were 0.6 eV lower as another defect, in HSE06, which isn't counted.", "HSE06": -0.94, "r²SCAN+rVV10": -1.16, "rev-vdW-DF2": -1.28}, {"member": "O_i in HfSe₂", "note": "At the charge 0 the same atoms were 0.7 eV lower as another defect, in HSE06, which isn't counted.", "HSE06": -0.96, "r²SCAN+rVV10": -1.23, "rev-vdW-DF2": -1.41}, {"member": "O_i in ZrSe₂", "note": "At the charge 0 the same atoms were 0.7 eV lower as another defect, in HSE06, which isn't counted.", "HSE06": -1.11, "r²SCAN+rVV10": -1.37, "rev-vdW-DF2": -1.55}, {"member": "O_i in PtSe₂", "note": "The defect overlaps its images, so this value depends on the cell's size. In r²SCAN+rVV10 it moves by +0.14 eV from Γ to the zone's boundary. At the charge 0 the same atoms were 0.7 eV lower as another defect, in HSE06, which isn't counted.", "HSE06": 0.42, "r²SCAN+rVV10": 0.02, "rev-vdW-DF2": -0.1}, {"member": "O_i in PtS₂", "note": "At the charge 0 the same atoms were 4.4 eV lower as another defect, in HSE06, which isn't counted.", "HSE06": 3.7, "r²SCAN+rVV10": 3.25}, {"member": "O_i in SnS₂", "note": "At the charge 0 the same atoms were 0.1 eV lower as another defect, in HSE06, which isn't counted.", "HSE06": -0.46, "r²SCAN+rVV10": -0.68, "rev-vdW-DF2": -0.83}, {"member": "O_i in SnSe₂", "note": "At the charge 0 the same atoms were 0.1 eV lower as another defect, in HSE06, which isn't counted.", "HSE06": -0.59, "r²SCAN+rVV10": -0.86, "rev-vdW-DF2": -1.03}, {"member": "O_i in GaSe", "HSE06": -2.31, "r²SCAN+rVV10": -2.51, "rev-vdW-DF2": -2.33}, {"member": "O_i in GaS", "HSE06": -2.39, "r²SCAN+rVV10": -2.6, "rev-vdW-DF2": -2.4}, {"member": "O_i in WTe₂", "HSE06": -0.63, "r²SCAN+rVV10": -1.12, "rev-vdW-DF2": -1.25}, {"member": "O_i in BiOCl", "note": "At the charge 0, r²SCAN+rVV10 has another shape or spin than HSE06, and rev-vdW-DF2 starts from that. At the charge 0 the same atoms were 1.3 eV lower as another defect, in HSE06, which isn't counted.", "HSE06": 2.27, "r²SCAN+rVV10": 2.21, "rev-vdW-DF2": 1.99}]}, {"quantity": "the (+1/0) level, in eV above the middle of each method's own gap"}, {"quantity": "the (0/-1) level, in eV above the middle of each method's own gap"}]}